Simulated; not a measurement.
{"formula": "BiVO4", "space_group": "I4_1/amd", "property": "relaxed structure and ground state", "method": {"name": "RPBE", "program": "dft", "in_general": "The crystal is relaxed with density functional theory in a plane-wave PAW code, using RPBE, a GGA functional, with spin. DFT starts from a learned potential's guess (PET-MAD or PET-OMat) where that lies near the starting structure, and from the starting structure too where the guess goes far. A few collinear magnetic orders are tried wherever a moment survives, and the relaxation keeps the starting symmetry unless such an order lowers it. All this is at 0 K, for perfectly ordered crystals, without zero-point energy, spin–orbit coupling, a Hubbard U or long-range dispersion forces.", "caveats": ["Spin–orbit coupling, which is left out, may narrow this gap. In our tests on 266 insulators with bismuth, pooled over methods from PBE and r²SCAN to hybrids and G₀W₀, it took 0.45 eV off the gap in the median, and up to 1.7."]}, "structure": {"origin_choice": 2, "cell": {"a": 7.491, "c": 6.506}, "sites": [["Bi", "4a", 0, 0.75, 0.125], ["V", "4b", 0, 0.25, 0.375], ["O", "16h", 0, 0.0708, 0.2062]], "relaxed_in": "RPBE", "starting_structure": "a measured one from the Crystallography Open Database", "before_relaxation": {"space_group": "I4_1/amd", "origin_choice": 2, "cell": {"a": 7.303, "c": 6.584}, "sites": [["Bi", "4a", 0, 0.75, 0.125], ["V", "4b", 0, 0.25, 0.375], ["O", "16h", 0, 0.072, 0.208]]}}, "values": {"volume_Å3_per_atom": 15.21, "density_g_per_cm3": 5.89, "formation_energy_eV_per_atom": -1.855, "band_gap_eV": 2.82, "least_direct_gap_eV": 2.82, "magnetic_order": "none"}, "measured": ["Measured at an unlisted temperature: a = 7.303 Å and c = 6.584 Å (Neues Jahrbuch für Mineralogie, Monatshefte, page 151, 1981; COD 9011741). The relaxed volume is 4.0% larger. In the measured cell, the relaxed fractional coordinates put every atom within 0.02 Å of its measured place."], "notes_on_the_results": {"notes": ["Relaxed BiVO₄: space group I4_1/amd, 12 atoms in the primitive cell, 15.21 Å³ per atom, 5.89 g/cm³", "Neighbours: Bi has 8 O (4 at 2.46 and 4 at 2.54 Å) [distorted BiO₈ triangular dodecahedron]. V has 4 O at 1.73 Å [VO₄ tetrahedron, angles 101 to 114°]. O has 1 V at 1.73 Å and 2 Bi at 2.46 and 2.54 Å. The shortest Bi–V distance is 3.25 Å.", "Formation energy: −1.855 eV per atom, from rhombohedral Bi (space group R-3m), bcc V (space group Im-3m) and O₂ molecules.", "Magnetism: no moments survive from a start with parallel spins.", "Band gap (RPBE): 2.82 eV, direct, at a point near k = (0.05, 0, 0.64). Spin–orbit coupling, which is left out, may narrow this gap. In our tests on 266 insulators with bismuth, pooled over methods from PBE and r²SCAN to hybrids and G₀W₀, it took 0.45 eV off the gap in the median, and up to 1.7. Here k is in the reciprocal axes of the conventional cell."]}, "run_times": {"this_calculation": ["RPBE single point, 2 runs (12 atoms): 9 s (4×4×4 k-mesh, spin-polarised) and 9 s (6×6×6 k-mesh) on 4 vCPUs.", "RPBE relaxation (12 atoms, 4×4×4 k-mesh, 7 steps): 8 s on 4 vCPUs (AMD EPYC).", "RPBE single point with band energies, 3 runs (12 atoms, 45 k-points): from 7 s (bands at 34 k-points) to 10 s (bands at 40 k-points) on 4 vCPUs, summing to 25 s.", "Together these used 3.4 vCPU-minutes."]}}